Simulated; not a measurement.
{"formula": "C4H6N4O2", "space_group": "Cmcm", "property": "orbital make-up of the electronic states", "method": {"name": "r²SCAN+rVV10, with Löwdin's projections of the states", "program": "our DFT code", "known_error": "In our tests on 61 crystals, our DFT code and VASP agreed within 0.05 eV on a centre and 1 point on a share nine times in ten, but another choice of orbitals often changes a share by 10 to 60% of itself, and typically moves a centre by 0.1 eV, or by 0.3 for an early metal's d and 0.7 for a metal's p."}, "notes": ["Our DFT code projects the states on free atoms' orbitals, made orthogonal by Löwdin's method, and our own script averages over energy, so counts and shares are approximate.", "A shell's centre is the mean energy of the middle 80% of its filled states, over all its element's atoms, and its marks are the means around their 10% and 90% points. Its count includes its share of the bonds, so a formally empty shell has one too.", "Energies are from the valence-band top, and states are counted down to −12 eV. A shell may have gaps between its marks, so its centre is a mean and needn't be a level. Weight in a distant band can pull a mark far out, and the centre too.", "The shares of the highest filled and the lowest empty state are means over any states that are degenerate with them. Those within 0.3 eV can differ, since a flatter band nearby can outweigh that state.", "The rest of the states lies in shells that aren't named, such as most elements' outer s, or in no orbital, as between the atoms.", "The remaining notes are on the crystal's structure and ground state.", "In a crystal of molecules, the gap in r²SCAN+rVV10 was typically 35 to 45% narrower than by G₀W₀ in our tests."], "caution": "Some of these results are doubtful; see the notes after them.", "values": {"filled_shells": {"C 2p": {"electrons_per_atom": 2.1, "centre_eV": -6.25, "lower_mark_eV": -9.8, "upper_mark_eV": -3.9}, "H 1s": {"electrons_per_atom": 0.6, "centre_eV": -7.27, "lower_mark_eV": -10.9, "upper_mark_eV": -2.9}, "O 2p": {"electrons_per_atom": 4.7, "centre_eV": -3.18, "lower_mark_eV": -6.9, "upper_mark_eV": -1.1}, "N 2p": {"electrons_per_atom": 3.9, "centre_eV": -5.07, "lower_mark_eV": -10.6, "upper_mark_eV": -0.5}}, "shares_within_0.3_eV_of_the_valence_band_top_percent": {"N 2p": 86, "O 2p": 6, "H 1s": 3, "C 2p": 2, "the rest": 2}, "shares_within_0.3_eV_of_the_conduction_band_bottom_percent": {"C 2p": 43, "N 2p": 18, "O 2p": 14, "H 1s": 7, "the rest": 18}, "shares_of_the_highest_filled_state_percent": {"N 2p": 78, "H 1s": 7, "O 2p": 7, "C 2p": 6, "the rest": 2}, "shares_of_the_lowest_empty_state_percent": {"C 2p": 33, "N 2p": 21, "O 2p": 11, "H 1s": 8, "the rest": 28}}, "structure": {"cell": {"a": 7.403, "b": 6.997, "c": 10.548}, "sites": [["C", "8f", 0, 0.2019, 0.0679], ["C", "8g", 0.1057, 0.0508, 0.25], ["H", "8g", 0.1655, 0.9088, 0.25], ["H", "16h", 0.2231, 0.3377, 0.5974], ["O", "8f", 0, 0.2801, 0.5381], ["N", "16h", 0.1493, 0.1519, 0.1345]], "relaxed_in": "r²SCAN+rVV10", "starting_structure": "a measured one from the Crystallography Open Database"}, "ground_state": {"method": "r²SCAN+rVV10", "program": "our DFT code", "energy_above_hull_meV_per_atom": 77, "magnetic_order": "none"}, "notes_on_the_results": {"notes": ["What a shell has below the lowest energy that is counted, as in the 2s bands of N, O and F, is left out, so its count can be short. That limit may run through a band here, so the marks and centres of H 1s and N 2p may depend on it.", "The remaining notes are on the crystal's structure and ground state.", "Its volume ends 7% smaller and its cell's b ends 7% shorter than in the measured structure from which it began. The calculation leaves out thermal and zero-point expansion."]}, "run_times": {"this_property": ["Our DFT code, r²SCAN+rVV10 single point with density of states (32 atoms, 75 k-points, 726-point k-mesh for the density of states): 21 s on 16 vCPUs (AMD EPYC)."]}}